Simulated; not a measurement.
{"formula": "Cu2MgO4", "space_group": "I4_1/a", "property": "point defect", "of": {"defect": "interstitial Cu"}, "method": {"name": "HSE06 supercell at one k-point, with the atoms held where r²SCAN left them after a search in PBEsol, and corrected for its size", "program": "VASP 6.6.1, with our DFT code for the band gap and the permittivities, and pydefect 0.10.1 for the correction"}, "notes": ["Charges from +3 to +1 were calculated, in a supercell of 84 atoms whose images lie 9.7 Å apart. There, at one mean-value k-point, away from Γ, VASP relaxed nine defect structures with PBEsol, and then, with r²SCAN, the best at each charge that the defect held. A relaxation stops, often at its first step in the second functional, once it is predicted to gain under 4 meV more in the first or 8 meV in the second, and that gain is counted. One that runs out of steps may have up to 50 meV left. The size correction (after Kumagai and Oba) uses a static permittivity of 11 to 24 by axis.", "Where Cu has a partly filled d or f shell, its levels are less sure, since its structures and spins come from semilocal functionals, and a hybrid too can misplace such a shell.", "Each charge's spin was chosen at a k-point that splits degenerate levels, and in PBEsol unless another came close there, so a higher one may be the true one. Only its likeliest places were calculated, so a lower one may have been missed. Only the nearest neighbours are listed, so longer bonds may be left out.", "The remaining notes are on the crystal's structure and ground state.", "In our tests on oxides and fluorides of Cu or Ag that is beyond divalent, the gap in r²SCAN was typically 45 to 65% narrower than HSE06's, which may itself be too wide."], "caution": "Some of these results are doubtful; see the notes after them.", "structure": {"origin_choice": 2, "cell": {"a": 5.368, "c": 9.313}, "sites": [["Cu", "8c", 0, 0, 0], ["Mg", "4b", 0, 0.25, 0.625], ["O", "16f", 0.1569, 0.0468, 0.8272]], "relaxed_in": "r²SCAN", "starting_structure": "a calculated one from the Alexandria database"}, "values": {"host_band_gap_eV": 2.12, "stable_charges": [2, 1, 0], "further_charges_may_be_stable": true, "transition_levels": [{"charges": "+2/+1", "above_valence_band_eV": 1.4, "below_conduction_band_eV": 0.72}, {"charges": "+1/0", "above_valence_band_eV": null, "below_conduction_band_eV": null}]}, "ground_state": {"method": "r²SCAN", "program": "our DFT code", "energy_above_hull_meV_per_atom": 12, "magnetic_order": "none"}, "notes_on_the_results": {"notes": ["VASP then ran HSE06 on three of the defect's structures and on the perfect cell, with the atoms held. Those are the states that were stable in r²SCAN or might become so, with any other spin that lay lowest in PBEsol but that neither of the two could hold, and the hybrid hasn't tested any other charge. The valence-band top is the perfect cell's highest level, moved by r²SCAN's step from its k-point to the true top, and the gap of 2.1 eV is HSE06's by our DFT code.", "As the Fermi level rises through the gap, the defect's charge goes from +2 to +1, then 0. (+2/+1) lies 1.40 eV above the valence-band top and 0.72 eV below the conduction-band bottom. (+1/0) isn't settled: at a charge of 0, its electron might trap itself in so polar a crystal, and no distortion that would trap it was calculated. It isn't known whether the defect can turn negative.", "Counting from the valence-band top, the study from r²SCAN's energies, in the same gap, has (+3/+2) at 0.39 eV; (+2/+1) at 1.29 eV; (+1/0) not settled.", "At a charge of +2, with one unpaired electron and 62% of the atoms' spin on one Cu, it has 3 O at 1.82 to 1.89 Å, and one Mg atom has moved 0.8 Å away from it. At a charge of +1, it has 3 O at 1.84 Å, and one Mg atom has moved 0.8 Å away from it."], "on_the_method": {"known_error": "This sort of defect wasn't checked systematically, but donors' levels deeper than 0.1 eV were 0.3 eV from measured ones on average, and anion vacancies' 0.5 eV."}}, "run_times": {"this_property": ["Our DFT code, r²SCAN single point (14 atoms, 75 k-points): 3 s on 4 vCPUs (AMD EPYC).", "Our DFT code, HSE06 single point with band energies (14 atoms, 5×5×5 k-mesh, bands at 1 k-point): 47 s on 16 vCPUs (Intel Xeon).", "Our DFT code, r²SCAN single point with band energies (14 atoms, 128 k-points, bands at 4 k-points): 4 s on 4 vCPUs (AMD EPYC).", "Our DFT code, r²SCAN DFPT Γ-point phonons, permittivity and Born charges with their ground state (14 atoms, 6×6×6 k-mesh, further k-points of its own for the field's response): 47 s on 16 vCPUs (AMD EPYC).", "pydefect, finite-size charge corrections, 15 runs: 2 to 3 s each on 4 vCPUs, summing to 36 s.", "Its runs, timed or not, include those on the perfect crystal, and the semilocal search for the defect's structures."]}}